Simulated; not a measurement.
{"formula": "La3YO6", "space_group": "Ia-3", "property": "point defect", "of": {"defect": "O vacancy"}, "method": {"name": "HSE06 supercell at one k-point, with the atoms relaxed from where r²SCAN left them after a search in PBEsol, and corrected for its size, with r²SCAN's changes of energy in a larger supercell of 160 atoms", "program": "VASP 6.6.1, with our DFT code for the band gap and the permittivities, and pydefect 0.10.1 for the correction", "known_error": "Seven anion vacancies' levels were 0.5 eV from measured ones on average; those tests had no larger supercell and no relaxation in the hybrid."}, "notes": ["Charges from +2 to 0 were calculated, in a supercell of 80 atoms whose images lie 11.2 Å apart. There, at one mean-value k-point, away from Γ, VASP relaxed five defect structures with PBEsol, and then, with r²SCAN, the best at each charge that the defect held. A relaxation stops, often at its first step in the second functional, once it is predicted to gain under 4 meV more in the first or 8 meV in the second, and that gain is counted. One that runs out of steps may have up to 50 meV left. The size correction (after Kumagai and Oba) uses a static permittivity of 16.4.", "The remaining notes are on the crystal's structure and ground state.", "The gap in r²SCAN is typically 20 to 30% too narrow, by our tests."], "caution": "Some of these results are doubtful; see the notes after them.", "values": {"host_band_gap_eV": 4.53, "stable_charges": [2, 1, 0], "further_charges_may_be_stable": true, "transition_levels": [{"charges": "+2/+1", "above_valence_band_eV": 2.92, "below_conduction_band_eV": 1.61}, {"charges": "+1/0", "above_valence_band_eV": 3.99, "below_conduction_band_eV": 0.54}], "capture_of_a_carrier": {"charge_before": 1, "captures": "hole", "zero_phonon_line_eV": 2.92, "relaxation_energy_eV": 0.76, "mean_phonon_energy_meV": 51, "huang_rhys_factor": 15.0, "classical_barrier_to_nonradiative_capture_eV": 1.54, "emission_peak_if_radiative_eV": 2.16, "emission_width_at_300_K_eV": 0.53}}, "structure": {"cell": {"a": 11.192}, "sites": [["La", "24d", 0.2815, 0, 0.25], ["Y", "8a", 0, 0, 0], ["O", "48e", 0.0954, 0.1343, 0.6266]], "relaxed_in": "r²SCAN", "starting_structure": "an ordered model of a disordered alloy, made by putting other elements into a structure from the Materials Project or the Crystallography Open Database and relaxing it with the learned potential PET-OMat"}, "ground_state": {"method": "r²SCAN", "program": "our DFT code", "energy_above_hull_meV_per_atom": 23, "magnetic_order": "none"}, "notes_on_the_results": {"notes": ["VASP then relaxed the perfect cell and three of the defect's structures in HSE06, on the same lattice. The perfect cell's atoms moved by up to 0.01 Å, which gained 0.02 eV, and the defect's structures were given the same moves beforehand. The valence-band top is the perfect cell's highest level, moved by r²SCAN's step from its k-point to the true top. The gap of 4.53 eV is HSE06's by our DFT code on r²SCAN's structure, plus the 0.01 eV by which relaxing widened it at the cell's k-point.", "With r²SCAN, VASP also relaxed the states that are stable or nearly so in a larger supercell, of 160 atoms whose images lie 15.8 Å apart, and corrected them likewise. That changed their energies by 0.00 eV at +2, 0.00 eV at +1 and 0.00 eV at 0. HSE06 wasn't run in that cell, and its energies at those charges are given the same changes.", "As the Fermi level rises through the gap, the defect's charge goes from +2 to +1, then 0. (+2/+1) lies 2.92 eV above the valence-band top and 1.61 eV below the conduction-band bottom. (+1/0) lies 3.99 eV above the valence-band top and 0.54 eV below the conduction-band bottom. No negative state was found to be stable in the gap.", "Counting from the valence-band top, the study from r²SCAN's energies, in HSE06's gap of 4.52 eV on r²SCAN's structure, has (+2/+1) at 2.84 eV; (+1/0) at 3.94 eV.", "At a charge of +2, its nearest Y (at first 2.32 Å away) moves about 0.3 Å outwards, and its 3 nearest La (at first 2.42 to 2.45 Å away) move about 0.2 Å outwards. At a charge of +1, with one unpaired electron and 77% of the atoms' spin on three La and one Y, its nearest Y (at first 2.32 Å away) moves about 0.2 Å outwards, and its 3 nearest La (at first 2.42 to 2.45 Å away) move about 0.1 Å outwards. At a charge of 0, its nearest Y (at first 2.32 Å away) moves about 0.15 Å outwards, and its 3 nearest La (at first 2.42 to 2.45 Å away) move about 0.1 Å outwards.", "The defect's own relaxation in HSE06 gained 0.02 eV at +2, 0.01 eV at +1 and 0.01 eV at 0.", "At a charge of +1 the defect can capture a hole from the valence-band top, which frees 2.92 eV. The atoms then move, by 2.3 amu^½ Å in mass-weighted distance, and give 0.76 eV to phonons, so the emission peaks at 2.16 eV. Of that relaxation, 0.32 eV is the correction for the cell's size, mostly for the ions' polarisation beyond it. The motion and its forces are only those within the cell. By the forces that set off that motion, the phonons' mean energy is 51 meV, and so the Huang–Rhys factor is 15. That makes the band 0.46 eV wide at half its height in the cold, and 0.53 eV at 300 K. The two states' parabolas cross 1.5 eV up, which is the classical barrier to capture without light. Any error in HSE06's gap passes into these energies. Stiff modes rule the phonons' mean energy, so the Huang–Rhys factor is a lower bound. In our one test, HSE06 put the emission of C in GaN 0.6 eV too low.", "Much of the conduction-band bottom lies on La, whose 4f levels r²SCAN misplaces, so the defect's levels are less sure than usual. No run was made at a negative charge, since the search stops where PBEsol shows no level of the defect's own for more electrons, so such a state isn't ruled out.", "HSE06 often makes so wide a gap too narrow, by a few tenths of an eV or, in the widest, by over 2 eV, so levels may lie further from one edge or both than is given, and one just inside the true gap may be missed.", "The remaining notes are on the crystal's structure and ground state.", "Another structure of this formula, one built by analogy in space group R-3, lies 20 meV per atom below the crystal."]}, "run_times": {"this_property": ["Our DFT code, r²SCAN single point (40 atoms, 3×3×3 k-mesh): 16 s on 4 vCPUs (AMD EPYC).", "Our DFT code, HSE06 single point with band energies (40 atoms, 2×2×2 k-mesh, bands at 1 k-point): 2.9 min on 16 vCPUs (AMD EPYC).", "Our DFT code, r²SCAN single point with band energies (40 atoms, 3×3×3 k-mesh, bands at 4 k-points): 8 s on 16 vCPUs (AMD EPYC).", "Our DFT code, r²SCAN DFPT Γ-point phonons, permittivity and Born charges with their ground state (40 atoms, 3×3×3 k-mesh, further k-points of its own for the field's response): 2.1 min on 16 vCPUs (AMD EPYC).", "pydefect, finite-size charge corrections, 11 runs: 2 to 4 s each on 4 vCPUs (AMD EPYC), summing to 33 s.", "Its runs, timed or not, include those on the perfect crystal, and the semilocal search for the defect's structures."]}}